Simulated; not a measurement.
{"formula": "WMo14Al", "space_group": "P4/mmm", "property": "orbital make-up of the electronic states", "method": {"name": "r²SCAN, with Löwdin's projections of the states", "program": "our DFT code", "known_error": "In our tests on 61 crystals, our DFT code and VASP agreed within 0.05 eV on a centre and 1 point on a share nine times in ten, but another choice of orbitals often changes a share by 10 to 60% of itself, and typically moves a centre by 0.1 eV, or by 0.3 for an early metal's d and 0.7 for a metal's p."}, "notes": ["Our DFT code projects the states on free atoms' orbitals, made orthogonal by Löwdin's method, and our own script averages over energy, so counts and shares are approximate.", "A shell's centre is the mean energy of the middle 80% of its filled states, over all its element's atoms, and its marks are the means around their 10% and 90% points. Its count includes its share of the bonds, so a formally empty shell has one too.", "Energies are from the Fermi level, and states are counted down to −17 eV. A shell may have gaps between its marks, so its centre is a mean and needn't be a level. Weight in a distant band can pull a mark far out, and the centre too.", "Densities of states are of both spins, and are converged to about 5%, except beside narrow peaks and in dips. Those at the Fermi level are averaged over about 0.1 eV, so beside a steep edge they take in its tail.", "The rest of the states lies in shells that aren't named, such as most elements' outer s, or in no orbital, as between the atoms. Most metals' empty p shells aren't projected on, so their neighbours' counts and shares take in part of that weight.", "These states are calculated without spin–orbit coupling, which would split W 5d."], "values": {"filled_shells": {"W 5d": {"electrons_per_atom": 4.8, "centre_eV": -2.94, "lower_mark_eV": -4.7, "upper_mark_eV": -1.0}, "Mo 4d": {"electrons_per_atom": 5.2, "centre_eV": -2.77, "lower_mark_eV": -4.7, "upper_mark_eV": -0.9}, "Al 3p": {"electrons_per_atom": 2.3, "centre_eV": -3.18, "lower_mark_eV": -5.2, "upper_mark_eV": -0.8}}, "states_at_the_fermi_level_per_eV_per_atom": 0.48, "mean_states_per_eV_per_atom_in_ranges_from_the_fermi_level": {"−1.5 to 0 eV": 0.77, "−0.3 to 0 eV": 0.5, "0 to 0.3 eV": 0.48, "0 to 1.5 eV": 0.73}, "shares_at_the_fermi_level_percent": {"Mo 4d": 82, "W 5d": 3, "Al 3p": 2, "the rest": 13}, "states_at_the_fermi_level_per_eV_per_atom_of_its_element": {"W 5d": 0.26, "Mo 4d": 0.45, "Al 3p": 0.17}}, "structure": {"cell": {"a": 6.291, "c": 6.297}, "sites": [["W", "1a", 0, 0, 0], ["Mo", "1b", 0, 0, 0.5], ["Mo", "1d", 0.5, 0.5, 0.5], ["Mo", "2e", 0, 0.5, 0.5], ["Mo", "2f", 0, 0.5, 0], ["Mo", "8r", 0.2483, 0.2483, 0.2522], ["Al", "1c", 0.5, 0.5, 0]], "relaxed_in": "r²SCAN", "starting_structure": "a calculated one from the Alexandria database"}, "ground_state": {"method": "r²SCAN", "program": "our DFT code", "energy_above_hull_meV_per_atom": 42, "magnetic_order": "none"}, "notes_on_the_results": {"notes": ["Within 1.5 eV of the Fermi level the density of states, per eV and atom and averaged over about 0.1 eV, is highest (1.27) at the lower end of that range. Within 1.5 eV of the Fermi level it is lowest (0.47) at −0.05 eV."]}, "run_times": {"this_property": ["Our DFT code, r²SCAN single point with density of states (16 atoms, 6×6×6 k-mesh, 11×11×11 k-mesh for the density of states): 23 s on 16 vCPUs (AMD EPYC)."]}}